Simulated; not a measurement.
{"formula": "Cs4PbBr6", "space_group": "R-3c", "property": "the electronic and static permittivities, Born charges and optical vibrations at Γ", "method": {"name": "the dielectric response, starting from the crystal as relaxed in PBE", "program": "our DFT code", "run_in": "PBE", "as_run": ["Our DFT code calculated the response to a field and the vibrations at Γ by perturbation theory in PBE, for the relaxed crystal."], "by_quantity": ["birefringence: PBE, of the electrons alone, at long wavelengths; in size", "refractive index: PBE, of the electrons alone, at long wavelengths"], "in_general": "Perturbation theory gives the electronic permittivity and, except in most magnets, the Born charges. Where it can't take the ground state's functional, another stands in. Harmonic vibrations give the ions' part. Against measurements, r²SCAN's electronic permittivity was typically 5% off (HSE06's 2%), at worst 31% high or 66% low, and the top frequency 3%. Across 120 crystals, r²SCAN's static permittivity was typically 4% off below 20, and 21% above. Our DFT code gives the electrons' response and force constants. A repeat uses VASP. Our own scripts take slopes where runs give only forces or Berry phases, impose symmetry and sum rules, find the modes, and apply Gonze and Lee's formulas."}, "notes": ["Our DFT code calculated the response to a field and the vibrations at Γ by perturbation theory in PBE, for the relaxed crystal."], "caution": "Some of these results are doubtful; see the notes after them.", "values": {"electronic_permittivity": 2.98, "static_permittivity": 9.3, "refractive_index": 1.725, "birefringence": 0.014, "lowest_optical_vibration_at_Γ_in_cm⁻¹": 19, "highest_vibration_at_Γ_without_the_longitudinal_shift_in_cm⁻¹": 115, "highest_vibration_at_Γ_with_the_longitudinal_shift_in_cm⁻¹": 119}, "structure": {"cell": {"a": 14.068, "c": 17.565}, "sites": [["Cs", "6a", 0, 0, 0.25], ["Cs", "18e", 0.3759, 0, 0.25], ["Pb", "6b", 0, 0, 0], ["Br", "36f", 0.0293, 0.1908, 0.3987]], "relaxed_in": "PBE", "starting_structure": "a measured one from the Crystallography Open Database"}, "notes_on_the_results": {"notes": ["Electronic permittivity ε∞, with the ions held: 2.96 in the plane of a and b and 3.01 along c, with a mean of 2.98. Well below the gap and above the vibrations, the mean gives a refractive index of 1.725, and the birefringence is 0.014, with the higher index for a field along c.", "Born charges in e, as means over directions: Cs1 +1.23 (principal values +0.93, +0.93 and +1.81), Cs2 +1.32 (principal values +1.09, +1.26 and +1.60), Pb +2.92, Br −1.35 (principal values −2.06, −1.02 and −0.97).", "Static permittivity, with the ions free and the cell held: 9.39 in the plane of a and b and 8.98 along c, with a mean of 9.25. Of the 6.27 that the ions add to the mean, 1.35 comes from the vibration at 48 cm⁻¹ (kinetic energy 55% Cs and 42% Br), 1.11 from that at 75 cm⁻¹ (56% Br, 26% Cs and 18% Pb) and 1.02 from that at 83 cm⁻¹ (52% Pb and 41% Br). The lowest vibration that adds 0.1 or more is at 33 cm⁻¹ (80% Cs and 15% Br), and adds 0.35. The polar vibrations' mean frequency, weighted by what each adds and taken over inverse squares, is 53 cm⁻¹.", "Optical vibrations at Γ, without the longitudinal shift, run from 19 to 115 cm⁻¹, and number 63. The lowest one's kinetic energy is 65% Cs and 35% Br, and the highest one's 100% Br. With the field that a long polar wave brings, the highest frequency in any direction is 119 cm⁻¹, and that vibration's kinetic energy is 59% Br, 27% Pb and 14% Cs.", "The lowest frequency is too near zero to tell whether the crystal would distort, since for such a vibration a real one under 20 cm⁻¹ can't be told from an imaginary one."], "on_the_method": {"caveats": ["The lowest frequency is too near zero to tell whether the crystal would distort, since for such a vibration a real one under 20 cm⁻¹ can't be told from an imaginary one."]}}, "run_times": {"this_calculation": ["Our DFT code, PBE DFPT Γ-point phonons, permittivity and Born charges with their ground state (22 atoms, 3×3×3 k-mesh, 4×4×4 k-mesh for the field's response in a reduced basis): 6.8 min on 16 vCPUs (Intel Xeon)."]}}